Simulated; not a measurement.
{"formula": "Ag4Au3In2", "space_group": "P-1", "property": "orbital make-up of the electronic states", "method": {"name": "r²SCAN, with Löwdin's projections of the states", "program": "our DFT code", "known_error": "In our tests on 61 crystals, our DFT code and VASP agreed within 0.05 eV on a centre and 1 point on a share nine times in ten, but another choice of orbitals often changes a share by 10 to 60% of itself, and typically moves a centre by 0.1 eV, or by 0.3 for an early metal's d and 0.7 for a metal's p."}, "notes": ["Our DFT code projects the states on free atoms' orbitals, made orthogonal by Löwdin's method, and our own script averages over energy, so counts and shares are approximate.", "A shell's centre is the mean energy of the middle 80% of its filled states, over all its element's atoms, and its marks are the means around their 10% and 90% points. Its count includes its share of the bonds, so a formally empty shell has one too.", "Energies are from the Fermi level, and states are counted down to −12 eV, or −17 for In 5s and In 5p. A shell may have gaps between its marks, so its centre is a mean and needn't be a level. Weight in a distant band can pull a mark far out, and the centre too.", "Densities of states are of both spins, and are converged to about 5%, except beside narrow peaks and in dips. Those at the Fermi level are averaged over about 0.1 eV, so beside a steep edge they take in its tail.", "These states are calculated without spin–orbit coupling, which would split Au 5d and In 5p."], "caution": "Some of these results are doubtful; see the notes after them.", "structure": {"cell": {"a": 5.092, "b": 5.092, "c": 7.775, "alpha": 87.9, "beta": 71.17, "gamma": 60.67}, "sites": [["Ag", "2i", 0.3308, 0.3304, 0.9995], ["Ag", "2i", 0.4526, 0.0995, 0.3301], ["Au", "1a", 0, 0, 0], ["Au", "2i", 0.2148, 0.5654, 0.6673], ["In", "2i", 0.1225, 0.7614, 0.3242]], "relaxed_in": "r²SCAN", "starting_structure": "a calculated one from the Alexandria database"}, "values": {"filled_shells": {"Ag 4d": {"electrons_per_atom": 9.8, "centre_eV": -4.99, "lower_mark_eV": -6.3, "upper_mark_eV": -3.6}, "Au 5d": {"electrons_per_atom": 9.7, "centre_eV": -4.7, "lower_mark_eV": -6.2, "upper_mark_eV": -3.2}, "In 5s": {"electrons_per_atom": 1.3, "centre_eV": -6.08, "lower_mark_eV": -8.9, "upper_mark_eV": -1.1}, "In 5p": {"electrons_per_atom": 2.5, "centre_eV": -3.79, "lower_mark_eV": -7.1, "upper_mark_eV": -0.6}}, "states_at_the_fermi_level_per_eV_per_atom": 0.27, "mean_states_per_eV_per_atom_in_ranges_from_the_fermi_level": {"−1.5 to 0 eV": 0.28, "−0.3 to 0 eV": 0.25, "0 to 0.3 eV": 0.26, "0 to 1.5 eV": 0.27}, "shares_at_the_fermi_level_percent": {"In 5p": 33, "In 5s": 10, "Au 5d": 9, "Ag 4d": 7, "the rest": 40}, "states_at_the_fermi_level_per_eV_per_atom_of_its_element": {"Ag 4d": 0.045, "Au 5d": 0.073, "In 5s": 0.12, "In 5p": 0.4}}, "ground_state": {"method": "r²SCAN", "program": "our DFT code", "energy_above_hull_meV_per_atom": 36, "magnetic_order": "none"}, "notes_on_the_results": {"notes": ["Within 1.5 eV of the Fermi level the density of states, per eV and atom and averaged over about 0.1 eV, is highest (0.31) at the upper end of that range. Within 1.5 eV of the Fermi level it is lowest (0.25) at −0.25 eV.", "The rest of the states lies in shells that aren't named, such as most elements' outer s, or in no orbital, as between the atoms. At the Fermi level it is so large that the named shells are a poor description. Most metals' empty p shells aren't projected on, so their neighbours' counts and shares take in part of that weight.", "The remaining notes are on the crystal's structure and ground state.", "Another structure of this formula, one from Alexandria in space group C2/m, lies 8 meV per atom below the crystal."]}, "run_times": {"this_property": ["Our DFT code, r²SCAN single point with density of states (9 atoms, 360 k-points, 2,160-point k-mesh for the density of states): 61 s on 16 vCPUs (AMD EPYC)."]}}